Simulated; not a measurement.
{"formula": "Rb2Mg(SeO3)2", "space_group": "R-3m", "property": "spin–orbit splittings at the band edges", "method": {"name": "r²SCAN with spin–orbit coupling", "program": "dft", "known_error": "In our tests on 11 semiconductors with no atom heavier than tellurium, r²SCAN's split-off energies were typically 5% under the measured ones (in Carrier and Wei, arXiv:cond-mat/0403409), while its gaps are usually too narrow, and its spin splittings have had only one test against measurement (Sakano et al., arXiv:1205.3005)."}, "notes": ["The bands, and so the gap, were made self-consistent with spin–orbit coupling, with no atom moved.", "The crystal has an inversion, which with time reversal keeps every level twofold, so no band's spins are split.", "Coordinates of k are in the reciprocal axes of the conventional cell.", "The remaining notes are on the crystal's structure and ground state.", "The gap in r²SCAN is typically 20 to 30% too narrow, by our tests."], "structure": {"cell": {"a": 5.579, "c": 19.434}, "sites": [["Rb", "6c", 0, 0, 0.1952], ["Mg", "3a", 0, 0, 0], ["Se", "6c", 0, 0, 0.3659], ["O", "18h", 0.16, 0.84, 0.5976]], "relaxed_in": "r²SCAN", "starting_structure": "a calculated one, made by putting other elements into a structure from the Materials Project or the Crystallography Open Database and relaxing it with the learned potential PET-OMat"}, "values": {"r²SCAN_gap_without_the_coupling_eV": 5.16, "r²SCAN_gap_with_the_coupling_eV": 5.15, "valence_top_at": "near k = (0.1, 0.44, 1.04)", "conduction_bottom_at": "near k = (0.31, 0.31, 0)", "valence_spin_splitting_meV": 0, "valence_spin_splitting_coefficient_α_eV_Å": 0, "conduction_spin_splitting_meV": 0, "conduction_spin_splitting_coefficient_α_eV_Å": 0}, "ground_state": {"method": "r²SCAN", "program": "dft", "energy_above_hull_meV_per_atom": 0, "magnetic_order": "none"}, "notes_on_the_results": {"notes": ["Without the coupling, neither edge is a threefold level that lies clear of the other bands, so no split-off energy is given."]}, "run_times": {"this_property": ["r²SCAN+SOC single point with band energies (11 atoms, 4×4×4 k-mesh, with a search for the band edges over many further k-points): 7 s on 16 vCPUs (AMD EPYC)."]}}